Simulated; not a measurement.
{"formula": "MnCoGe", "space_group": "Pnma", "property": "shifts of the vibrations at Γ with pressure", "method": {"name": "harmonic modes at Γ, from force constants by displacements in r²SCAN, in cells with 2% less and more volume, with the shape and atoms relaxed, in the same magnetic order", "program": "The DFT code, with our own scripts for the modes and their slopes", "known_error": "In our only test on a metal, Sb, the slope was nearly twice the measured one, while in 14 insulators without moments, half of 62 measured slopes, all under 10 cm⁻¹ per GPa, were met within 0.4."}, "notes": ["A Grüneisen parameter is −d ln ν/d ln V, and a slope is that times the frequency over the bulk modulus, both at zero pressure and 0 K.", "In our tests, two codes' Grüneisen parameters differed by up to 0.15 for lines above 170 cm⁻¹, and mostly by up to 0.4 for those from 90 to 150, and none under 90 was compared. For a line near 90 cm⁻¹ that pressure softens fast, they were −5.9 and −4.4.", "The k-points can move a metal's low modes far: in our tests a denser mesh raised one by half in one metal, and made a large imaginary one real in another.", "The remaining notes are on the crystal's structure and ground state.", "A real form can lie above another if it is made at high pressure or temperature. DFT can also misrank two forms, as r²SCAN puts rutile above anatase, and hcp Co above bcc.", "r²SCAN puts the magnetic metals Cr, Fe and Co too low in energy beside many of their compounds, so one that has been made can seem unstable, most of all where that element is among its competing phases.", "r²SCAN can give a metal moments that are too large, or that the real one lacks, and can choose the wrong order.", "r²SCAN's large moments on Mn made several metals' volumes over 5% too large in our tests."], "caution": "Some of these results are doubtful; see the notes after them.", "values": {"highest_mode_slope_cm-1_per_GPa": 3.4, "highest_mode_gruneisen_parameter": 1.56, "least_gruneisen_parameter_of_modes_from_50_cm-1": 0.1, "modes": [{"frequency_cm-1": 78, "symmetry": "Ag", "allowed_in": "Raman", "gruneisen_parameter": 0.1, "slope_cm-1_per_GPa": 0.0, "kinetic_energy_and_motion": "Ge 49%, Mn 37%"}, {"frequency_cm-1": 106, "symmetry": "B1g", "allowed_in": "Raman", "gruneisen_parameter": 0.9, "slope_cm-1_per_GPa": 0.7, "kinetic_energy_and_motion": "Ge 43%, Mn 39%, Co 18%"}, {"frequency_cm-1": 113, "symmetry": "B1u", "allowed_in": "infrared", "gruneisen_parameter": 1.0, "slope_cm-1_per_GPa": 0.8, "kinetic_energy_and_motion": "Ge 47%, Co 33%, Mn 19%"}, {"frequency_cm-1": 128, "symmetry": "Au", "allowed_in": "neither Raman nor infrared", "gruneisen_parameter": 1.4, "slope_cm-1_per_GPa": 1.2, "kinetic_energy_and_motion": "Co 57%, Ge 43%"}, {"frequency_cm-1": 134, "symmetry": "B3u", "allowed_in": "infrared", "gruneisen_parameter": 1.7, "slope_cm-1_per_GPa": 1.6, "kinetic_energy_and_motion": "Mn 49%, Co 29%, Ge 22%"}, {"frequency_cm-1": 136, "symmetry": "Ag", "allowed_in": "Raman", "gruneisen_parameter": 0.9, "slope_cm-1_per_GPa": 0.8, "kinetic_energy_and_motion": "Mn 49%, Ge 34%, Co 16%"}, {"frequency_cm-1": 138, "symmetry": "B2g", "allowed_in": "Raman", "gruneisen_parameter": 2.3, "slope_cm-1_per_GPa": 2.2, "kinetic_energy_and_motion": "Mn 63%, Ge 33%"}, {"frequency_cm-1": 141, "symmetry": "B3g", "allowed_in": "Raman", "gruneisen_parameter": 1.6, "slope_cm-1_per_GPa": 1.5, "kinetic_energy_and_motion": "Co 47%, Ge 46%"}, {"frequency_cm-1": 166, "symmetry": "Ag", "allowed_in": "Raman", "gruneisen_parameter": 2.3, "slope_cm-1_per_GPa": 2.6, "kinetic_energy_and_motion": "Mn 47%, Co 29%, Ge 24%"}, {"frequency_cm-1": 175, "symmetry": "Au", "allowed_in": "neither Raman nor infrared", "gruneisen_parameter": 2.21, "slope_cm-1_per_GPa": 2.7, "kinetic_energy_and_motion": "Mn 100%"}, {"frequency_cm-1": 180, "symmetry": "B3u", "allowed_in": "infrared", "gruneisen_parameter": 1.96, "slope_cm-1_per_GPa": 2.4, "kinetic_energy_and_motion": "Mn 79%"}, {"frequency_cm-1": 184, "symmetry": "B3g", "allowed_in": "Raman", "gruneisen_parameter": 2.01, "slope_cm-1_per_GPa": 2.5, "kinetic_energy_and_motion": "Mn 93%"}, {"frequency_cm-1": 191, "symmetry": "B1u", "allowed_in": "infrared", "gruneisen_parameter": 2.49, "slope_cm-1_per_GPa": 3.3, "kinetic_energy_and_motion": "Mn 53%, Co 42%"}, {"frequency_cm-1": 195, "symmetry": "B2g", "allowed_in": "Raman", "gruneisen_parameter": 1.03, "slope_cm-1_per_GPa": 1.4, "kinetic_energy_and_motion": "Ge 58%, Co 25%, Mn 17%"}, {"frequency_cm-1": 196, "symmetry": "B2u", "allowed_in": "infrared", "gruneisen_parameter": 2.19, "slope_cm-1_per_GPa": 3.0, "kinetic_energy_and_motion": "Mn 63%, Co 34%"}, {"frequency_cm-1": 197, "symmetry": "Ag", "allowed_in": "Raman", "gruneisen_parameter": 1.88, "slope_cm-1_per_GPa": 2.6, "kinetic_energy_and_motion": "Mn 47%, Co 46%"}, {"frequency_cm-1": 199, "symmetry": "B2g", "allowed_in": "Raman", "gruneisen_parameter": 2.34, "slope_cm-1_per_GPa": 3.2, "kinetic_energy_and_motion": "Mn 95%"}, {"frequency_cm-1": 206, "symmetry": "B1g", "allowed_in": "Raman", "gruneisen_parameter": 1.59, "slope_cm-1_per_GPa": 2.3, "kinetic_energy_and_motion": "Mn 51%, Co 42%"}, {"frequency_cm-1": 214, "symmetry": "B1u", "allowed_in": "infrared", "gruneisen_parameter": 2.3, "slope_cm-1_per_GPa": 3.4, "kinetic_energy_and_motion": "Mn 78%, Ge 15%"}, {"frequency_cm-1": 222, "symmetry": "B3u", "allowed_in": "infrared", "gruneisen_parameter": 1.63, "slope_cm-1_per_GPa": 2.5, "kinetic_energy_and_motion": "Ge 56%, Mn 41%"}, {"frequency_cm-1": 234, "symmetry": "B2g", "allowed_in": "Raman", "gruneisen_parameter": 1.59, "slope_cm-1_per_GPa": 2.6, "kinetic_energy_and_motion": "Co 68%, Ge 20%; stretches Co–Ge"}, {"frequency_cm-1": 237, "symmetry": "B1u", "allowed_in": "infrared", "gruneisen_parameter": 1.42, "slope_cm-1_per_GPa": 2.3, "kinetic_energy_and_motion": "Ge 44%, Co 38%, Mn 19%; stretches Co–Ge"}, {"frequency_cm-1": 252, "symmetry": "Ag", "allowed_in": "Raman", "gruneisen_parameter": 1.93, "slope_cm-1_per_GPa": 3.4, "kinetic_energy_and_motion": "Co 42%, Ge 40%, Mn 18%; stretches Co–Ge"}, {"frequency_cm-1": 254, "symmetry": "B2g", "allowed_in": "Raman", "gruneisen_parameter": 1.53, "slope_cm-1_per_GPa": 2.7, "kinetic_energy_and_motion": "Co 62%, Ge 35%; stretches Co–Ge"}, {"frequency_cm-1": 256, "symmetry": "B3u", "allowed_in": "infrared", "gruneisen_parameter": 1.72, "slope_cm-1_per_GPa": 3.0, "kinetic_energy_and_motion": "Co 94%; stretches Co–Ge"}, {"frequency_cm-1": 272, "symmetry": "B3u", "allowed_in": "infrared", "gruneisen_parameter": 1.27, "slope_cm-1_per_GPa": 2.4, "kinetic_energy_and_motion": "Ge 65%, Co 35%; stretches Co–Ge"}, {"frequency_cm-1": 275, "symmetry": "B2g", "allowed_in": "Raman", "gruneisen_parameter": 1.71, "slope_cm-1_per_GPa": 3.2, "kinetic_energy_and_motion": "Ge 50%, Co 38%; stretches Co–Ge"}, {"frequency_cm-1": 294, "symmetry": "Au", "allowed_in": "neither Raman nor infrared", "gruneisen_parameter": 1.43, "slope_cm-1_per_GPa": 2.9, "kinetic_energy_and_motion": "Ge 57%, Co 43%; stretches Co–Ge"}, {"frequency_cm-1": 302, "symmetry": "B1u", "allowed_in": "infrared", "gruneisen_parameter": 1.57, "slope_cm-1_per_GPa": 3.3, "kinetic_energy_and_motion": "Ge 49%, Co 49%; stretches Co–Ge"}, {"frequency_cm-1": 304, "symmetry": "B2u", "allowed_in": "infrared", "gruneisen_parameter": 1.39, "slope_cm-1_per_GPa": 2.9, "kinetic_energy_and_motion": "Ge 58%, Co 35%; stretches Co–Ge"}, {"frequency_cm-1": 305, "symmetry": "Ag", "allowed_in": "Raman", "gruneisen_parameter": 1.62, "slope_cm-1_per_GPa": 3.4, "kinetic_energy_and_motion": "Co 53%, Ge 45%; stretches Co–Ge"}, {"frequency_cm-1": 307, "symmetry": "B3g", "allowed_in": "Raman", "gruneisen_parameter": 1.37, "slope_cm-1_per_GPa": 2.9, "kinetic_energy_and_motion": "Ge 50%, Co 50%; stretches Co–Ge"}, {"frequency_cm-1": 317, "symmetry": "B1g", "allowed_in": "Raman", "gruneisen_parameter": 1.56, "slope_cm-1_per_GPa": 3.4, "kinetic_energy_and_motion": "Ge 51%, Co 40%; stretches Co–Ge"}], "bulk_modulus_GPa": 145, "percent_change_of_axes_for_1_percent_of_volume": {"a": 0.57, "b": 0.33, "c": 0.11}}, "structure": {"cell": {"a": 5.903, "b": 3.828, "c": 6.89}, "sites": [["Mn", "4c", 0.0147, 0.25, 0.194], ["Co", "4c", 0.161, 0.25, 0.558], ["Ge", "4c", 0.2707, 0.25, 0.882]], "relaxed_in": "r²SCAN", "starting_structure": "a calculated one from the Materials Project"}, "ground_state": {"method": "r²SCAN", "program": "dft", "energy_above_hull_meV_per_atom": 21, "magnetic_order": "ferromagnetic"}, "notes_on_the_results": {"notes": ["If it's really a metal, free electrons largely hide the infrared lines.", "A separate calculation of its harmonic spectrum, by frozen waves, found no imaginary mode at its own wavevectors.", "The remaining notes are on the crystal's structure and ground state.", "The crystal lies 21 meV per atom above another structure of this formula, one built by analogy with a form of MnRhGe, in space group Ima2."]}, "run_times": {"this_property": ["r²SCAN relaxation in a fixed cell, 6 runs (12 atoms, 540 k-points, spin-polarised): from 26 s (2 steps) to 62 s (5 steps) on 16 vCPUs (AMD EPYC), summing to 4.7 min.", "r²SCAN finite-difference Γ-point phonons with their ground state, 3 runs (12 atoms, 540 k-points, spin-polarised): 18 to 20 min each on 16 vCPUs (AMD EPYC), summing to 58 min.", "Together these used 17 vCPU-hours."]}}